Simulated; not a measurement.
{"film": "amorphous In–Zn oxide (In:Zn = 1:1)", "atoms_in_a_cell": {"In": 36, "Zn": 36, "O": 90}, "method": "Plane-wave PAW calculations in our DFT code, on periodic amorphous cells of about 72 metal atoms, which a learned potential quenched and r²SCAN relaxed. The other methods are single points there, and the nuclei are at rest. DD-PBE0 has 1/ε∞ of exact exchange, and HISS is a double range-separated hybrid. DD-RSH-CAM has Thomas and Fermi's range here, counting the d shells, which isn't fitted to ε(q) as the published method's is. In the gaps that share is 0.248 and that range 1.28 Å⁻¹, while for ε∞ DD-PBE0's share is 1.11 over r²SCAN's ε∞ of the cell. The structures are from the one k-point (¼, ¼, ¼), and the levels and masses from a 2×2×2 mesh that includes Γ. Permittivities are by perturbation theory, with the field on a shifted 2×2×2 mesh. The middle of the smooth cutoff is at 540 eV, or 510 in the hybrids and 570 in TASK, and the ageing's trials were at 330.", "film's_making": "The film is modelled by 7 cubic, periodic and stoichiometric cells of 162 atoms, with no surface and no hydrogen of their own. A learned potential cooled each from a melt, at 10 K/ps from 1,900 to 700 K, at no pressure. 5 more of this film's cells were dropped for beginning to crystallise. r²SCAN relaxed the cells to zero pressure, though a cube keeps a shear stress of about 1 GPa, and aged them: it put a vacancy (neutral, and +2) or a proton at each O, or a hydride beside each metal atom, relaxed, undid that and relaxed again, and kept any form that was over 0.04 eV lower with no O–O or metal–metal bond. A wider search can still find lower ones. A sputtered or ALD film isn't made so, and its structure may differ.", "definitions": "The gap is from the highest filled level to the lowest empty one. The former is a localised tail state, so it isn't a Tauc gap. An edge's zero is the electrostatic potential within 0.5 Å of the O nuclei, less the free atom's, as a mean. It depends on the PAW datasets, so only changes between films in one method mean anything. Those aren't band offsets, since the zero moves with O's neighbours, as a core level does. The mass is the mean of three at the conduction band's minimum, with no carriers. The ions' part is harmonic and at fixed strain, and one soft mode can raise it greatly, so a film's is its cells' median. A metal atom is bonded to each O within 2.65 Å for In, 2.4 for Ga and 2.5 for Zn. The number of atoms that a state is spread over is the inverse of the sum of their shares' squares. Bragg strength is the mean of the three largest |⟨exp(ik·r)⟩|², and crystal-like atoms are counted by Steinhardt's q₆, each for the more ordered of the cations and the anions. A cell that passed 0.35 or 25% was dropped.", "known_errors": "In one cell of InGaZnO₄, Γ alone gave gaps within 0.05 eV (1.1%) of this mesh's in r²SCAN, TASK, HSE06, PBE0, DD-RSH-CAM and G₀W₀, and finer meshes raised r²SCAN's ε∞ by 0.4%. G₀W₀'s gap there, at Γ, was 21% wider from HSE06 than from r²SCAN. Before any ageing, eight cells of InGaZnO₄ that were three times as large had mean gaps at Γ 11 ± 4% narrower in r²SCAN and 7 ± 2% in HSE06 than eight of this size (with standard errors). So the gap isn't converged in size, probably since a larger cell holds a deeper tail state. In r²SCAN those cells were 1.3 ± 0.8% denser, and their mean bonds 0.1 to 0.2% longer. For ten cells drawn at random across the films, r²SCAN in VASP (at 600 eV, with its own PAW datasets) gave gaps at Γ 1.2 to 2.7% narrower than our DFT code's, and pressures of 0.8 to 1.1 GPa, which our DFT code's stiffnesses turn into 0.8 to 1.2% more volume. With harder datasets, at 750 eV and Γ alone, one of them had −0.6 GPa.", "lab_check": "Against measured films, r²SCAN's densities of InGaZnO₄, In₂O₃ and Ga₂O₃ were 2.3% off and the peaks of six bond lengths 0.9% (root mean squares), within our bars of 5 and 2%. Ten measured gaps, of eight compositions from In:Ga:Zn 1:0:1 to Ga₂O₃, were compared with the nearest of ours. On average HSE06's were 21% too narrow, which misses our bar of 15%, r²SCAN's 56%, TASK's 25% and those of G₀W₀ on r²SCAN 6%, while HISS's were 8% too wide, DD-PBE0's 9% and DD-RSH-CAM's 34%. A measured gap is an extrapolated onset, which leaves out the tail states that set these. HSE06's changes with composition were off by 18% of the measured changes (0.14 eV), within our bar of 50%. With no bar set, for InGaZnO₄ and Ga₂O₃ the root of DD-PBE0's ε∞ was 3 to 5% under the refractive index at 620 to 980 nm, and that ε∞ with the ions' part was 1 and 10% over the static permittivity. The masses and edges weren't checked.", "network_in_r²SCAN": {"percent_of_atoms_by_their_number_of_bonds": {"In": {"4": 3, "5": 45, "6": 52, "7": 0}, "Zn": {"3": 0, "4": 85, "5": 14, "6": 0}, "O": {"3": 17, "4": 81, "5": 2}}, "bonds'_quartiles_Å": {"In–O": [2.114, 2.167, 2.232], "Zn–O": [1.945, 1.984, 2.039]}, "percent_of_linked_polyhedra_that_share": {"a corner": 77, "an edge": 22, "a face": 0}, "radius_of_a_cell's_widest_void_to_the_nuclei_Å": 2.5, "Bragg_strength": 0.2, "percent_of_crystal-like_atoms": 7, "mean_Bader_charges_e": {"In": 1.92, "Zn": 1.29, "O": -1.28}}, "edge_states_in_HSE06": {"highest_filled": {"atoms_that_it_is_spread_over": 12, "percent_on": {"In": 2, "Zn": 16, "O": 82}}, "lowest_empty": {"atoms_that_it_is_spread_over": 146, "percent_on": {"In": 31, "Zn": 20, "O": 49}}}, "warnings_on_these_values": ["permittivities: soft_polar_mode (in 7 of 7 cells)"], "values": {"gap, in eV": {"mean": {"r²SCAN": 0.9, "TASK": 1.75, "HSE06": 1.97, "HISS": 2.86, "DD-PBE0": 2.64, "DD-RSH-CAM": 3.46, "G₀W₀ on r²SCAN": 2.27}, "standard_deviation_over_cells": {"r²SCAN": 0.08, "TASK": 0.09, "HSE06": 0.09, "HISS": 0.09, "DD-PBE0": 0.09, "DD-RSH-CAM": 0.1, "G₀W₀ on r²SCAN": 0.12}}, "valence edge against a reference at the O atoms, in eV": {"mean": {"r²SCAN": -10.14, "TASK": -10.63, "HSE06": -10.97, "HISS": -11.98, "DD-PBE0": -11.36, "DD-RSH-CAM": -12.23}, "standard_deviation_over_cells": {"r²SCAN": 0.06, "TASK": 0.06, "HSE06": 0.06, "HISS": 0.06, "DD-PBE0": 0.06, "DD-RSH-CAM": 0.09}}, "conduction edge against a reference at the O atoms, in eV": {"mean": {"r²SCAN": -9.24, "TASK": -8.88, "HSE06": -9.0, "HISS": -9.13, "DD-PBE0": -8.72, "DD-RSH-CAM": -8.77}, "standard_deviation_over_cells": {"r²SCAN": 0.04, "TASK": 0.05, "HSE06": 0.04, "HISS": 0.04, "DD-PBE0": 0.04, "DD-RSH-CAM": 0.04}}, "electron's effective mass, in m₀": {"mean": {"r²SCAN": 0.194, "TASK": 0.251, "HSE06": 0.228}, "standard_deviation_over_cells": {"r²SCAN": 0.006, "TASK": 0.004, "HSE06": 0.004}}, "optical permittivity ε∞": {"mean": {"r²SCAN": 4.53, "DD-PBE0": 4.03}, "standard_deviation_over_cells": {"r²SCAN": 0.05, "DD-PBE0": 0.05}}, "ions' part of the static permittivity": {"median": {"r²SCAN": 10.6}, "standard_deviation_over_cells": {"r²SCAN": 0.6}}, "density, in g/cm³": {"mean": {"r²SCAN": 6.32}, "standard_deviation_over_cells": {"r²SCAN": 0.07}}, "mean In–O bond, in Å": {"mean": {"r²SCAN": 2.184}, "standard_deviation_over_cells": {"r²SCAN": 0.005}}, "mean Zn–O bond, in Å": {"mean": {"r²SCAN": 2.002}, "standard_deviation_over_cells": {"r²SCAN": 0.012}}, "mean number of bonds of In": {"mean": {"r²SCAN": 5.49}, "standard_deviation_over_cells": {"r²SCAN": 0.09}}, "mean number of bonds of Zn": {"mean": {"r²SCAN": 4.14}, "standard_deviation_over_cells": {"r²SCAN": 0.08}}, "mean number of bonds of O": {"mean": {"r²SCAN": 3.85}, "standard_deviation_over_cells": {"r²SCAN": 0.06}}}, "ageing_in_r²SCAN": {"trials": 2868, "of_which_lowered_the_cell": 17, "lower_forms_taken": 14, "each_cell's_fall_in_energy_eV": [0.0, 0.0, 0.0, 0.58, 0.24, 0.42, 0.26], "like_trials_afterwards_at_random_sites": 168, "falls_of_over_0.04_eV_in_those": []}, "note_on_the_runs": "A run of the ageing, or of its test, holds dozens to hundreds of relaxations, of which only the longest gives the steps and atoms below. A figure in a warning there is one run's.", "run_times": ["anneals by molecular dynamics, and relaxations with a learned potential, and not DFT, 22 runs (162 atoms): 108 to 1,187 s each on one shared H100.", "r²SCAN relaxation of the atoms and the volume, in our DFT code, 5 runs (162 atoms): 27 to 47 s each on 16 vCPUs (AMD EPYC).", "r²SCAN relaxations that age the cell, in our DFT code, 11 runs (161 to 163 atoms): 66 to 1,218 s each on one H200.", "permittivities by perturbation theory, in r²SCAN and then DD-PBE0, in our DFT code, 7 runs (162 atoms): 157 to 174 s each on one H200.", "single points in r²SCAN, TASK, HSE06, HISS, DD-PBE0, DD-RSH-CAM, with the search for lower states, in our DFT code, 7 runs (162 atoms): 180 to 240 s each on one H200.", "G₀W₀ on r²SCAN, in our DFT code, 7 runs (162 atoms): 35 to 43 s each on one H200.", "effective masses by perturbation theory, in r²SCAN, TASK and HSE06, in our DFT code, 7 runs (162 atoms): 20 to 26 s each on one H200.", "r²SCAN relaxations that test the cell's ageing, in our DFT code, 7 runs (161 atoms): 78 to 94 s each on one H200.", "r²SCAN relaxation of the atoms and the volume, in our DFT code, 7 runs (162 atoms): 7 to 13 s each on one H200."]}